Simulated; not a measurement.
{"formula": "FeSe", "space_group": "Cmme", "property": "relaxed structure and ground state", "method": {"name": "r²SCAN0", "program": "dft", "in_general": "The crystal is relaxed with density functional theory in a plane-wave PAW code, using r²SCAN0, a hybrid of r²SCAN with a quarter of exact exchange, with spin. DFT starts from a learned potential's guess (PET-MAD or PET-OMat) where that lies near the starting structure, and from the starting structure too where the guess goes far. A few collinear magnetic orders are tried wherever a moment survives, and the relaxation keeps the starting symmetry unless such an order lowers it. All this is at 0 K, for perfectly ordered crystals, without zero-point energy, spin–orbit coupling, a Hubbard U or long-range dispersion forces. Here r²SCAN relaxes each crystal first and searches its magnetic orders. r²SCAN0 then relaxes it again on a coarser k-mesh, and its energy is corrected to the usual mesh by the change that r²SCAN shows between the two. In HSE06, where we tested it, that leaves an error of about 2 meV per atom in an insulator, and up to 20 in a metal. Where both functionals give a crystal no moments and a gap of over 0.15 eV, and r²SCAN shows that the coarser mesh displaces its structure, that is corrected in the same way."}, "caution": "Some of these results are doubtful; see the notes after them.", "structure": {"cell": {"a": 5.41, "b": 5.894, "c": 5.852}, "sites": [["Fe", "4a", 0.25, 0, 0], ["Se", "4g", 0, 0.25, 0.2477]], "relaxed_in": "r²SCAN0", "starting_structure": "a measured one from the Crystallography Open Database", "before_relaxation": {"space_group": "P4/nmm", "origin_choice": 2, "cell": {"a": 3.774, "c": 5.522}, "sites": [["Fe", "2a", 0.75, 0.25, 0], ["Se", "2c", 0.25, 0.25, 0.2653]]}}, "values": {"volume_Å3_per_atom": 23.33, "density_g_per_cm3": 4.8, "formation_energy_eV_per_atom": -0.681, "band_gap_eV": 2.41, "least_direct_gap_eV": 2.45, "magnetic_order": "antiferromagnetic", "net_spin_moment_μB_per_formula_unit": 0.0, "largest_atomic_spin_moment_μB": 3.45}, "measured": ["Measured at 295 K, in space group P4/nmm: a = 3.774 Å and c = 5.522 Å (Greenfield et al., Chemistry of Materials, 2014; COD 4002152). The relaxed volume is 18.6% larger. The relaxed crystal is less symmetric than the measured one: its cell's shape differs by strains of up to 4.3%, and its atoms are displaced by up to 0.10 Å."], "notes_on_the_results": {"notes": ["Relaxed FeSe: space group Cmme, 4 atoms in the primitive cell, 23.33 Å³ per atom, 4.80 g/cm³", "The crystal began in space group P4/nmm with 4 atoms in the primitive cell, and lost some of that symmetry.", "Neighbours: Fe has 4 Se at 2.47 Å and 4 Fe (2 at 2.70 and 2 at 2.95 Å) [FeSe₄ tetrahedron, angles 107 to 114°]. Se has 4 Fe at 2.47 Å.", "The strongest bonds, judged by their lengths, form layers, and the shortest contact between those is Se–Se at 4.00 Å.", "DFT ends in this structure both from the starting structure and from a learned potential's guess. Those two relaxations were in r²SCAN, from whose result r²SCAN0 went on.", "Formation energy: −0.681 eV per atom, from ferromagnetic bcc Fe (space group Im-3m) and trigonal Se (space group P3_121).", "Magnetism: antiferromagnetic, with no net moment. Spins are parallel out to 2.70 Å, and opposed in all of the Fe–Fe pairs at 2.95 Å and in all at 4.00 Å. The moments within atomic spheres, whose radii are about 0.4 of each atom's shortest bond and so grow with it, are Fe ±3.45 μB. r²SCAN searched the magnetic orders from 19 collinear starts, and its best with opposed spins was then relaxed in r²SCAN0, as were parallel spins. In r²SCAN0 it lies 21 meV per Fe below them, give or take 8 on these k-meshes. So that difference isn't given as the energy between orders. In r²SCAN itself, the best order with opposed spins lies 336 meV per Fe below parallel spins. The parallel state has little or no gap there.", "r²SCAN had relaxed the crystal to 22.28 Å³ per atom.", "In our tests HSE06 gave gaps of over 1 eV to several magnetic chalcogenides of V to Ni that may really be metals. So this one's gap may be false too, and its energy and structure are less sure than usual.", "Band gap (r²SCAN0): 2.41 eV, indirect. The least direct gap is 2.45 eV. That is in the zone of the magnetic cell, which is twice as large as the crystal's primitive cell and folds its bands. On this structure r²SCAN's gap is 0.80 eV, and its least direct gap is 0.84 eV."], "on_the_method": {"caveats": ["In our tests HSE06 gave gaps of over 1 eV to several magnetic chalcogenides of V to Ni that may really be metals. So this one's gap may be false too, and its energy and structure are less sure than usual."]}}, "run_times": {"this_calculation": ["r²SCAN single point, 42 runs: from 4 s (4 atoms, 384 k-points, spin-polarised, light settings) to 24 s (8 atoms, 200 k-points, spin-polarised, light settings) on 4 vCPUs, summing to 7.2 min.", "r²SCAN single point, 9 runs (spin-polarised, light settings): from 7 s (16 atoms, 100 k-points) to 26 s (16 atoms, 128 k-points) on 16 vCPUs, summing to 2.2 min.", "r²SCAN relaxation, 8 runs (4 atoms): from 8 s (150 k-points, spin-polarised, 4 steps) to 18 s (490 k-points, spin-polarised, 13 steps) on 4 vCPUs (AMD EPYC), summing to 93 s.", "r²SCAN relaxation, 24 runs (spin-polarised): from 4 s (8 atoms, 96 k-points, 2 steps) to 72 s (8 atoms, 600 k-points, 6 steps) on 16 vCPUs, summing to 8.4 min.", "r²SCAN single point (16 atoms, 96 k-points, spin-polarised, light settings): 47 s on 16 vCPUs (Intel Xeon).", "r²SCAN0 single point, 3 runs (spin-polarised): from 24 s (4 atoms, 128 k-points) to 30 s (8 atoms, 64 k-points) on 16 vCPUs, summing to 78 s.", "PBEsol+U single point, 2 runs (spin-polarised): 2 s (4 atoms, 32 k-points) and 3 s (8 atoms, 16 k-points) on 4 vCPUs (AMD EPYC).", "r²SCAN0 single point, 2 runs (spin-polarised): 36 s (4 atoms, 128 k-points) and 99 s (8 atoms, 64 k-points) on 16 vCPUs (AMD EPYC).", "PBEsol+U search for the lowest filling of the orbitals (4 atoms, 32 k-points, spin-polarised, light settings): 25 s on 4 vCPUs (AMD EPYC).", "PBEsol+U single point (4 atoms, 32 k-points, spin-polarised): 2 s on 4 vCPUs (AMD EPYC).", "r²SCAN0 relaxation, 3 runs (spin-polarised): from 11 s (4 atoms, 72 k-points, 2 steps) to 1.8 min (8 atoms, 64 k-points, 8 steps) on 16 vCPUs (AMD EPYC), summing to 3.1 min.", "r²SCAN single point with band energies, 2 runs (8 atoms, 240 k-points, spin-polarised): 7 s (bands at 30 k-points) and 10 s (bands at 116 k-points) on 16 vCPUs.", "r²SCAN0 single point with band energies (8 atoms, 48 k-points, bands at 4 k-points, spin-polarised): 40 s on 16 vCPUs (Intel Xeon).", "Together these used 5.7 vCPU-hours."]}}